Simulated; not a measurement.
{"material": "amorphous SiO₂/largely crystalline HfO₂ with an oxide layer of 50% Ag and 50% Tl", "family": "dipole layers between amorphous silica and largely crystalline hafnia", "design": {"dopant": "Ag", "codopant": "Tl", "share": 50}, "added_cations_1e14_per_cm2": {"Ag": 3.63, "Tl": 3.63}, "method": "Learned potentials made this structure. NEP89 quenched the two films, and PET-MAD relaxed them, and then, with every mass set to 25 u, melted the middle of the stack at 5000 K, held it at 3200 K for 4.5 ps, cooled it to 1400 K in 9 ps and then to 100 K, and relaxed it. r²SCAN at 500 eV (PAW, Γ point, dipole correction) then relaxed it for up to 12 steps, towards 0.12 eV/Å. Atoms tagged 0 stayed where the potentials put them, and those tagged 2 moved as one body. The undoped stacks' and crystalline oxides' values were calculated beforehand in the DFT code, with the same PAW files. A threshold shift is the vacuum step of a blank, which is the same stack with a layer of HfO₂, less this stack's.", "check_against_measurements": "This method missed its check: for six elements, differences between mean shifts were 0.32 V off, where 0.25 was allowed and predicting no change gives 0.44. That supports a large change's direction, and not its size. The other quantities are unchecked. No measured shift was compared for Ag. No measured shift was compared for Tl.", "limits": "There is no silicon channel, gate metal or fixed charge, and the layer was put at the interface by hand. The potentials have no explicit long-range electrostatics. PET-MAD's energies favour large dipoles more than r²SCAN's do, so it probably exaggerates differences between layers. The slab's free faces can set its gap. The melt's height is fixed by an assumed volume for each oxide, which the added thickness mostly repeats.", "note": "This is one small glass. Its step scatters from glass to glass by 0.6 to 1.2 V, depending on the layer, so only the mean of many is a prediction. A state's shares are as the DFT code divides it among the atoms, and another division would give other shares.", "zero_of_the_shifts": "The blank only adds HfO₂ to HfO₂, which should shift nothing, yet its vacuum step lies 0.26 ± 0.05 V from that of the stack with no layer, for an unknown cause. So the zero of these shifts is unsure by about that much, and those from the blank were mostly more negative than the measured ones.", "threshold_shift_of_all_cells_V": {"mean": -0.949, "standard_error": 0.081, "cells": 123, "mean_from_the_stack_with_no_layer": -0.672}, "r2SCAN": {"vacuum_step_hafnia_less_silica_eV": -0.923, "slab_gap_eV": 2.239, "highest_filled_state_shares": {"O": 0.73, "Si": 0.0, "Hf": 0.03, "Ag": 0.21, "Tl": 0.03}, "lowest_empty_state_shares": {"O": 0.33, "Si": 0.01, "Hf": 0.03, "Ag": 0.49, "Tl": 0.14}, "threshold_shift_V": -0.459, "largest_force_left_eV_per_angstrom": 0.841, "dopants": {"Ag": {"effective_coordination_number": 2.52, "oxygen_bond_angstrom": 2.24, "share_of_its_oxygens_on_Si": 0.25, "share_of_its_oxygens_on_Hf": 0.75}, "Tl": {"effective_coordination_number": 3.48, "oxygen_bond_angstrom": 2.675, "share_of_its_oxygens_on_Si": 0.2, "share_of_its_oxygens_on_Hf": 0.87}}, "Si_O_Si_bridges": 46, "oxygens_on_one_Si": 4, "O_O_bonds": 0}, "structure_from_the_learned_potentials": {"cell_angstrom": [10.5, 10.5, 29.0], "elements": "O O O O O O O O Si O Si O O O Si O Si O O Si O Si O O Si Si Si O O O Si O O O Si O Si O O O Si O O O O O O O O Si Si Si Si O Si O O O O Si O O Si O Si O Si O O O Si Si Hf O O Hf Hf O O O O Hf O O O O O Hf O Hf O O O O Hf O O Hf O Hf O Hf O O O O O O Hf O O O O Hf Hf Hf O Hf O O Hf O O O Hf O Hf O O O Hf Hf O O Hf O Hf O O O Hf O Hf O Ag O Ag Tl Tl Ag O Ag Tl Tl O O", "tags": "001010101101101100101000000111100101010101101000101000101111001110101011212122221212212111121121211212122211222212112122112122122122112111121211111111111111", "positions_angstrom": [[5.346, 7.885, 5.589], [6.791, 5.822, 5.99], [8.349, 9.686, 9.969], [0.037, 2.566, 6.805], [6.203, 6.24, 12.005], [3.437, 4.273, 8.224], [8.816, 5.561, 12.157], [1.665, 0.792, 5.837], [3.727, 9.056, 11.258], [6.026, 0.497, 10.197], [1.586, 2.216, 6.599], [7.336, 4.794, 10.121], [0.262, 1.507, 11.374], [2.336, 8.826, 7.335], [7.555, 0.556, 9.648], [1.808, 3.311, 10.134], [7.77, 0.373, 6.437], [4.191, 5.452, 5.965], [6.874, 3.939, 12.752], [1.474, 7.513, 7.812], [5.197, 2.112, 12.16], [8.383, 5.905, 6.259], [7.542, 0.557, 8.033], [5.347, 9.317, 7.785], [9.937, 8.491, 6.049], [5.214, 8.133, 8.9], [2.143, 9.734, 5.974], [0.898, 6.263, 11.704], [5.009, 8.558, 12.159], [3.915, 8.458, 9.774], [9.24, 1.399, 11.944], [5.153, 6.782, 7.984], [8.458, 3.424, 8.124], [0.358, 3.904, 12.206], [2.932, 2.97, 9.039], [2.527, 2.411, 12.509], [5.375, 6.476, 6.387], [7.744, 8.275, 12.132], [8.534, 5.994, 7.884], [2.305, 8.469, 11.741], [9.028, 3.075, 6.626], [6.204, 2.17, 14.516], [9.898, 4.956, 9.871], [8.937, 9.77, 6.138], [10.255, 8.403, 11.033], [9.098, 7.178, 5.512], [3.725, 9.862, 5.533], [1.899, 6.135, 7.032], [8.292, 1.672, 10.605], [8.52, 4.809, 8.994], [6.32, 7.779, 11.575], [2.922, 4.879, 6.793], [5.168, 9.394, 6.157], [10.449, 7.977, 7.503], [8.891, 9.142, 11.378], [0.84, 8.941, 5.27], [6.393, 7.912, 9.962], [8.88, 2.194, 13.267], [9.126, 10.339, 12.414], [1.303, 2.726, 11.572], [6.382, 10.398, 5.724], [2.355, 1.893, 7.985], [1.158, 7.648, 10.931], [4.219, 2.309, 9.738], [5.576, 3.122, 13.37], [8.192, 1.866, 5.929], [4.782, 1.312, 10.855], [2.261, 3.598, 6.001], [1.565, 7.318, 9.408], [8.988, 4.465, 5.774], [10.233, 5.173, 11.453], [7.31, 5.086, 11.733], [4.029, 2.424, 23.305], [2.586, 0.796, 16.217], [2.74, 4.177, 23.675], [7.585, 7.85, 18.289], [1.363, 4.176, 22.205], [0.241, 9.426, 21.909], [8.021, 5.919, 21.715], [8.015, 9.421, 21.714], [3.888, 4.146, 19.458], [4.026, 9.424, 23.306], [9.882, 3.479, 15.615], [5.494, 5.925, 21.907], [5.18, 7.674, 23.726], [9.15, 7.458, 19.533], [2.767, 9.424, 21.722], [8.166, 2.559, 15.123], [7.386, 4.054, 16.282], [10.473, 5.904, 19.61], [8.684, 9.782, 18.62], [7.985, 7.673, 23.667], [8.587, 2.145, 18.797], [4.534, 4.174, 13.968], [1.362, 7.677, 22.207], [1.138, 7.689, 20.122], [2.734, 0.674, 23.677], [4.911, 9.412, 19.617], [3.847, 7.624, 19.961], [4.031, 5.924, 23.303], [0.613, 0.639, 20.06], [6.614, 4.176, 22.2], [6.228, 0.609, 20.082], [10.426, 7.677, 23.73], [5.182, 4.175, 23.728], [2.737, 7.677, 23.678], [5.999, 2.392, 18.127], [0.968, 4.192, 20.171], [9.274, 9.424, 23.298], [2.771, 5.928, 21.722], [0.244, 2.427, 21.909], [5.49, 9.426, 21.91], [3.813, 6.243, 17.831], [9.276, 2.425, 23.299], [7.307, 0.722, 18.184], [2.21, 0.449, 18.09], [5.177, 0.676, 23.73], [4.863, 2.497, 19.801], [7.984, 0.677, 23.663], [10.424, 0.675, 23.727], [2.489, 7.608, 18.466], [3.529, 9.282, 18.04], [7.987, 4.178, 23.676], [6.287, 7.796, 20.05], [6.607, 0.676, 22.198], [8.018, 2.433, 21.715], [10.247, 9.264, 19.72], [0.246, 5.927, 21.914], [10.428, 4.174, 23.729], [3.706, 0.87, 19.408], [1.361, 0.676, 22.205], [9.276, 5.923, 23.301], [1.215, 2.286, 18.193], [6.341, 4.132, 20.09], [6.61, 7.676, 22.197], [9.268, 4.51, 18.884], [4.967, 5.907, 19.523], [8.381, 7.596, 16.559], [6.601, 5.941, 18.241], [2.769, 2.422, 21.723], [7.426, 4.005, 18.253], [5.491, 2.426, 21.909], [10.388, 2.576, 19.6], [1.004, 6.222, 17.965], [2.413, 4.236, 17.572], [7.911, 0.925, 16.265], [2.783, 1.19, 14.158], [9.679, 9.394, 15.656], [5.362, 10.427, 15.229], [2.379, 4.076, 14.293], [3.697, 0.16, 11.271], [0.968, 2.254, 15.809], [5.682, 5.939, 15.426], [10.283, 5.832, 15.593], [6.182, 9.432, 17.995], [0.964, 9.297, 18.11]]}, "structure_after_r2SCAN": {"cell_angstrom": [10.5, 10.5, 29.0], "elements": "O O O O O O O O Si O Si O O O Si O Si O O Si O Si O O Si Si Si O O O Si O O O Si O Si O O O Si O O O O O O O O Si Si Si Si O Si O O O O Si O O Si O Si O Si O O O Si Si Hf O O Hf Hf O O O O Hf O O O O O Hf O Hf O O O O Hf O O Hf O Hf O Hf O O O O O O Hf O O O O Hf Hf Hf O Hf O O Hf O O O Hf O Hf O O O Hf Hf O O Hf O Hf O O O Hf O Hf O Ag O Ag Tl Tl Ag O Ag Tl Tl O O", "tags": "001010101101101100101000000111100101010101101000101000101111001110101011212122221212212111121121211212122211222212112122112122122122112111121211111111111111", "positions_angstrom": [[5.346, 7.885, 5.589], [6.791, 5.822, 5.99], [8.314, 9.613, 9.945], [0.037, 2.566, 6.805], [6.204, 6.154, 12.024], [3.437, 4.273, 8.224], [8.813, 5.517, 12.131], [1.665, 0.792, 5.837], [3.68, 9.005, 11.232], [6.063, 0.491, 10.218], [1.586, 2.216, 6.599], [7.32, 4.789, 10.085], [0.418, 1.422, 11.27], [2.336, 8.826, 7.335], [7.577, 0.518, 9.641], [1.884, 3.328, 10.188], [7.77, 0.373, 6.437], [4.191, 5.452, 5.965], [6.942, 3.746, 12.601], [1.474, 7.513, 7.812], [5.104, 2.008, 12.2], [8.383, 5.905, 6.259], [7.542, 0.557, 8.033], [5.347, 9.317, 7.785], [9.937, 8.491, 6.049], [5.214, 8.133, 8.9], [2.143, 9.734, 5.974], [0.91, 6.196, 11.7], [4.931, 8.459, 12.15], [3.889, 8.426, 9.745], [9.404, 1.314, 11.833], [5.153, 6.782, 7.984], [8.458, 3.424, 8.124], [0.333, 3.835, 12.147], [2.932, 2.97, 9.039], [2.493, 2.425, 12.646], [5.375, 6.476, 6.387], [7.674, 8.273, 12.153], [8.534, 5.994, 7.884], [2.239, 8.453, 11.711], [9.028, 3.075, 6.626], [6.544, 1.739, 14.286], [9.904, 4.941, 9.847], [8.937, 9.77, 6.138], [10.166, 8.251, 11.003], [9.098, 7.178, 5.512], [3.725, 9.862, 5.533], [1.899, 6.135, 7.032], [8.398, 1.608, 10.552], [8.52, 4.809, 8.994], [6.27, 7.701, 11.597], [2.922, 4.879, 6.793], [5.168, 9.394, 6.157], [10.449, 7.977, 7.503], [8.848, 9.067, 11.358], [0.84, 8.941, 5.27], [6.36, 7.867, 9.988], [9.18, 2.165, 13.157], [9.206, 10.279, 12.34], [1.355, 2.703, 11.599], [6.382, 10.398, 5.724], [2.355, 1.893, 7.985], [1.116, 7.583, 10.918], [4.226, 2.273, 9.718], [5.8, 2.854, 13.388], [8.192, 1.866, 5.929], [4.775, 1.262, 10.835], [2.261, 3.598, 6.001], [1.554, 7.288, 9.4], [8.988, 4.465, 5.774], [10.23, 5.12, 11.434], [7.315, 5.011, 11.707], [5.358, 1.963, 22.955], [3.64, 0.288, 15.879], [4.069, 3.716, 23.325], [8.853, 7.378, 18.02], [2.692, 3.715, 21.855], [1.57, 8.965, 21.558], [9.35, 5.458, 21.364], [9.344, 8.96, 21.364], [5.177, 3.698, 19.154], [5.354, 8.963, 22.955], [9.914, 3.014, 16.11], [6.823, 5.464, 21.557], [6.508, 7.213, 23.376], [10.422, 7.017, 19.235], [4.096, 8.963, 21.372], [8.405, 2.164, 14.976], [7.651, 3.771, 15.93], [11.712, 5.416, 19.306], [9.963, 9.3, 18.21], [9.314, 7.212, 23.316], [9.845, 1.578, 18.532], [4.908, 3.842, 14.25], [2.691, 7.216, 21.857], [2.421, 7.233, 19.785], [4.063, 0.213, 23.326], [6.14, 8.956, 19.282], [5.138, 7.158, 19.617], [5.36, 5.463, 22.953], [1.939, 0.178, 19.686], [7.943, 3.715, 21.85], [7.479, 0.137, 19.746], [11.755, 7.216, 23.38], [6.51, 3.714, 23.377], [4.066, 7.216, 23.328], [7.287, 1.927, 17.786], [2.257, 3.735, 19.825], [10.603, 8.963, 22.948], [4.1, 5.467, 21.371], [1.572, 1.966, 21.559], [6.819, 8.965, 21.56], [5.098, 5.771, 17.53], [10.605, 1.964, 22.948], [8.529, 0.23, 17.878], [3.397, 0.013, 17.765], [6.506, 0.214, 23.379], [6.17, 2.059, 19.462], [9.313, 0.216, 23.312], [11.753, 0.214, 23.376], [3.746, 7.128, 18.142], [4.743, 8.828, 17.719], [9.316, 3.717, 23.325], [7.587, 7.33, 19.732], [7.936, 0.215, 21.847], [9.347, 1.972, 21.364], [11.522, 8.798, 19.37], [1.575, 5.466, 21.564], [11.757, 3.713, 23.378], [4.989, 0.448, 19.001], [2.69, 0.215, 21.855], [10.604, 5.462, 22.95], [2.372, 1.854, 17.802], [7.656, 3.663, 19.724], [7.939, 7.215, 21.846], [10.505, 4.026, 18.618], [6.294, 5.428, 19.198], [9.685, 7.128, 16.25], [7.928, 5.509, 17.931], [4.098, 1.961, 21.373], [8.679, 3.543, 17.72], [6.82, 1.965, 21.559], [11.607, 2.139, 19.287], [2.214, 5.778, 17.645], [3.717, 3.756, 17.221], [8.671, 0.391, 15.896], [3.088, 1.166, 14.128], [10.816, 9.182, 15.448], [5.964, 9.76, 15.084], [2.78, 3.984, 14.468], [3.682, 0.107, 11.219], [1.218, 1.82, 15.855], [6.497, 5.726, 15.206], [11.248, 5.374, 15.507], [7.418, 8.908, 17.699], [2.193, 8.812, 17.758]]}, "run_times": ["melt and quench of 2 cells with the learned potential PET-MAD, 64 runs (156 atoms): 1,989 to 6,281 s each on 4 vCPUs (AMD EPYC, Intel Xeon).", "r²SCAN relaxation, 124 runs (156 atoms): 122 to 889 s each on 16 vCPUs (AMD EPYC, Intel Xeon).", "HSE06 single point, 4 runs (156 atoms): 450 to 810 s each on 16 vCPUs (AMD EPYC, Intel Xeon)."]}